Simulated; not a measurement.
{"formula": "Mg2CrTa2O8", "space_group": "P-1", "property": "altermagnetism and spin splitting", "method": {"name": "r²SCAN+U (U = 1 eV on Cr)", "program": "dft", "known_error": "Its classing of a given order agreed with a second analysis for all 137 antiferromagnets in our tests, so it is as sure as the calculated order and structure."}, "notes": ["The values leave out spin–orbit coupling.", "The remaining notes are on the crystal's structure and ground state.", "In our tests on oxides, the gap in r²SCAN with a U missed measured ones by 0.5 eV on average, and was about as often too wide as too narrow.", "r²SCAN+U can choose the wrong magnetic order, or give one to a crystal that really has none."], "caution": "The crystal's structure or ground state is in some doubt; see the notes after the results.", "values": {"is_altermagnet": false, "largest_spin_moment_within_a_sphere_μB": 3.07}, "structure": {"cell": {"a": 5.139, "b": 6.006, "c": 9.937, "alpha": 104.87, "beta": 90.91, "gamma": 91.08}, "sites": [["Mg", "2i", 0.2444, 0.3703, 0.4575], ["Mg", "2i", 0.2527, 0.9142, 0.5452], ["Cr", "2i", 0.2512, 0.1453, 0.9976], ["Ta", "2i", 0.2401, 0.7943, 0.2372], ["Ta", "2i", 0.2644, 0.5321, 0.7645], ["O", "2i", 0.0476, 0.2013, 0.6226], ["O", "2i", 0.0648, 0.4916, 0.1487], ["O", "2i", 0.0858, 0.9503, 0.1194], ["O", "2i", 0.1234, 0.6553, 0.6166], ["O", "2i", 0.379, 0.0535, 0.3841], ["O", "2i", 0.429, 0.782, 0.8795], ["O", "2i", 0.4262, 0.2915, 0.8518], ["O", "2i", 0.4494, 0.5915, 0.3738]], "relaxed_in": "r²SCAN+U (U = 1 eV on Cr)", "starting_structure": "a calculated one from the Materials Project"}, "ground_state": {"method": "r²SCAN+U", "program": "dft", "energy_above_hull_meV_per_atom": 63, "magnetic_order": "antiferromagnetic"}, "notes_on_the_results": {"notes": ["In the calculated order, spins are opposed in all of the Cr–Cr pairs at 3.10 Å and in all at 3.13 Å. The real crystal's pattern can be another.", "It isn't an altermagnet, since an inversion takes one spin's atoms to the other's, which makes the two spins' bands the same at every k-point. None of the orders that were searched is one.", "The remaining notes are on the crystal's structure and ground state.", "The lowest calculated mixture of competing phases rests on the fitted energy of Cr, with which that metal's compounds are usually off by 0.1 eV for each of its atoms, and seldom by over 0.3. Alloys and other metal-rich compounds of Cr are left out in r²SCAN+U, and one of them might lower the mixture."]}}